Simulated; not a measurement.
{"material": "In(101) on V₂C(110) (ζ-Fe₂N structure)", "family": "metal films on conducting carbides and nitrides", "design": {"metal": "In(101)", "substrate": "V2C(110)"}, "interface": "In(101) on V₂C(110) (ζ-Fe₂N structure)", "metal_structure": "body-centred tetragonal", "model": "A clean film on a clean face, at 0 K. It is strained to a common cell with at least six of its atoms to a layer, and never to a smaller one or a multiple of that, even where the two lattices match, so it usually meets the face at many different sites. The work of adhesion is the work to part them, or twice the metal's surface energy if that is less. The contact angle follows from it by the Young–Dupré equation.", "method": "r²SCAN+rVV10 with PAW at 450 eV, in the DFT code. The learned potential PET-MAD searched for the face's reconstruction and the film's placing, and DFT relaxed the lowest that it found, with the ceramic's lower half held and the film's outer layers rigid. There is no dipole correction. Each material's crystal and surface energy, and an insulator's band edges, were calculated once beforehand, and aren't among this design's timed runs.", "check_against_measurements": {"summary": "The work of adhesion was compared with published wetting, mostly read at second hand (Samsonov 1980, Xiao 1996, Nicholas 1998, Frage 2002, and others). Nearly all is of liquid drops, whose works were divided by 0.78, the median ratio of the liquids' measured tensions to the calculated surface energies. Only six pairs on these crystals were scored, too few for a verdict. Changes between Ag, Cu, Co and Ni on TiN were 0.89 J/m² off, against 1.68 for predicting none. The one change of substrate was 2.7 J/m² off, against a single doubtful angle for Co on ZrN, so the least change is supported only for a change of metal. On TiN and TiC, Ag, Cu, Co and Sn came out 0.5 to 1.2 J/m² too high. Pairs that reacted in the laboratory or were disputed were left out, though some are allowed here, such as Co on TiC. The angle was not scored, and the height is unchecked. Those six are all on the rock salt structure. Two that were found later, Cu on Mo₂C and Ag on Ti₂SnC, were missed by 0.1 and 0.2 J/m². The second was calculated to wet fully, so its value is just twice silver's surface energy. The other structures are unchecked, as are films of Sb, Bi and compounds.", "properties": {"work of adhesion": {"bar": "missed, with an error in a change of 1.30 J/m² where at most 0.45 was allowed, on 4 independent changes where 8 were needed", "least_change_taken_as_resolved": "1.5 J/m²"}}}, "caution": "Some of these results are doubtful; see the notes after them.", "work_of_adhesion_J_per_m2": 1.03, "work_to_part_J_per_m2": 2.72, "work_to_part_before_sides_relax_J_per_m2": 3.28, "work_to_part_by_PET_MAD_J_per_m2": 2.15, "given_back_as_sides_relax_J_per_m2": {"film": 0.25, "ceramic": 0.31}, "contact_angle_degrees": 0, "metal_surface_energy_J_per_m2": 0.52, "ceramic_surface_energy_mean_of_both_faces_J_per_m2": 3.64, "first_layer_above_highest_ceramic_atom_angstrom": 1.59, "first_layer_to_nearest_ceramic_atom": {"In–V": {"least_angstrom": 2.72, "mean_angstrom": 2.84, "film_atoms": 11, "film_atoms_near_the_least": 11, "near_means_within_angstrom": 0.35}, "In–C": {"least_angstrom": 2.33, "mean_angstrom": 2.99, "film_atoms": 11, "film_atoms_near_the_least": 5, "near_means_within_angstrom": 0.35}}, "in_the_top_angstrom_of_a_cell_of_the_bare_face": "4 V and 2 C", "area_angstrom2": 109.2, "film_principal_strains": [0.0403, 0.0041], "angle_as_laid_between_film_shortest_in_plane_bond_and_face_shortest_repeat_degrees": 82.2, "k_mesh": [3, 2, 1], "crystals": ["V₂C is indexed in Pbcn, with a = 4.503 Å, b = 5.727 Å, c = 4.994 Å, as DFT relaxed it. It started from the Crystallography Open Database's entry 1533881, which PET-MAD relaxed first."], "structure_relaxed_by_PET_MAD": {"cell_angstrom": [[-7.286, 4.994, 0.0], [-7.286, -9.988, 0.0], [0.0, 0.0, 30.344]], "elements": ["V", "V", "V", "V", "V", "V", "V", "V", "V", "V", "V", "V", "C", "C", "C", "C", "C", "C", "C", "C", "C", "C", "C", "C", "V", "V", "V", "V", "V", "V", "V", "V", "V", "V", "V", "V", "V", "V", "V", "V", "V", "V", "V", "V", "V", "V", "V", "V", "C", "C", "C", "C", "C", "C", "C", "C", "C", "C", "C", "C", "V", "V", "V", "V", "V", "V", "V", "V", "V", "V", "V", "V", "V", "V", "V", "V", "V", "V", "V", "V", "V", "V", "V", "V", "C", "C", "C", "C", "C", "C", "C", "C", "C", "C", "C", "C", "V", "V", "V", "V", "V", "V", "V", "V", "V", "V", "V", "V", "In", "In", "In", "In", "In", "In", "In", "In", "In", "In", "In", "In", "In", "In", "In", "In", "In", "In", "In", "In", "In", "In", "In", "In", "In", "In", "In", "In", "In", "In", "In", "In", "In", "In", "In", "In", "In", "In", "In", "In", "In", "In", "In", "In"], "positions_angstrom": [[-10.632, -2.856, 5.5], [-3.346, 2.138, 5.5], [-3.346, -2.856, 5.5], [-14.273, -4.635, 5.5], [-6.988, 0.359, 5.5], [-6.988, -4.635, 5.5], [-4.463, -5.456, 6.363], [-11.749, -5.456, 6.363], [-4.463, -0.462, 6.363], [-8.106, -2.035, 6.362], [-8.106, -7.03, 6.362], [-8.106, 2.958, 6.362], [-6.268, -6.311, 5.989], [-6.268, 3.677, 5.989], [-6.268, -1.317, 5.989], [-9.911, -1.181, 5.989], [-9.911, -6.175, 5.989], [-2.626, -1.181, 5.989], [-7.427, -3.745, 7.144], [-7.427, -8.739, 7.144], [-7.427, 1.249, 7.144], [-11.07, -3.746, 7.144], [-3.784, 1.248, 7.144], [-3.784, -3.746, 7.144], [-9.254, -4.608, 7.074], [-1.968, 0.386, 7.074], [-9.254, 0.386, 7.074], [-12.897, -2.884, 7.074], [-5.611, 2.11, 7.074], [-5.611, -2.884, 7.074], [-10.301, -2.076, 7.968], [-10.301, -7.07, 7.968], [-3.015, -2.076, 7.968], [-6.658, -5.416, 7.967], [-13.944, -5.416, 7.967], [-6.658, -0.422, 7.967], [-7.798, -2.879, 8.883], [-7.798, -7.873, 8.883], [-7.798, 2.115, 8.883], [-11.441, -4.612, 8.883], [-4.155, 0.382, 8.883], [-4.155, -4.612, 8.883], [-8.856, -0.379, 9.702], [-8.856, -5.373, 9.702], [-1.57, -0.379, 9.702], [-5.213, -7.112, 9.702], [-5.213, 2.876, 9.702], [-5.213, -2.118, 9.702], [-7.048, -6.242, 9.756], [-7.048, 3.746, 9.756], [-7.048, -1.248, 9.756], [-10.691, -1.248, 9.756], [-10.691, -6.242, 9.756], [-3.406, -1.248, 9.756], [-8.195, -3.749, 10.65], [-8.196, -8.743, 10.655], [-8.192, 1.25, 10.646], [-11.842, -3.746, 10.653], [-4.553, 1.256, 10.662], [-4.557, -3.733, 10.656], [-13.668, -4.621, 10.689], [-6.377, 0.376, 10.686], [-6.38, -4.62, 10.691], [-10.028, -2.876, 10.68], [-10.025, -7.864, 10.696], [-2.739, -2.867, 10.692], [-11.091, -0.366, 11.526], [-11.091, -5.37, 11.552], [-3.802, -0.371, 11.55], [-7.442, -2.126, 11.54], [-7.441, -7.121, 11.549], [-7.432, 2.868, 11.55], [-12.322, -2.832, 12.386], [-5.019, 2.15, 12.421], [-5.021, -2.846, 12.417], [-8.668, -4.663, 12.387], [-1.364, 0.333, 12.401], [-8.656, 0.346, 12.377], [-6.094, -5.332, 13.316], [-13.364, -5.342, 13.349], [-6.09, -0.352, 13.334], [-9.738, -2.138, 13.275], [-9.729, -7.142, 13.319], [-2.442, -2.134, 13.301], [-11.569, -1.213, 13.282], [-11.553, -6.224, 13.349], [-4.271, -1.226, 13.337], [-7.918, -1.254, 13.308], [-7.916, -6.251, 13.335], [-7.897, 3.716, 13.333], [-12.674, -3.69, 14.182], [-5.412, 1.289, 14.226], [-5.437, -3.732, 14.25], [-9.057, -3.767, 14.134], [-9.029, -8.788, 14.168], [-9.063, 1.204, 14.138], [-10.884, -4.581, 14.294], [-3.617, 0.427, 14.276], [-3.636, -4.554, 14.204], [-7.236, -7.865, 14.302], [-7.261, 2.066, 14.303], [-7.251, -2.896, 14.233], [-8.516, -0.446, 15.001], [-8.348, -5.331, 15.037], [-1.066, -0.412, 15.038], [-11.848, -2.116, 14.99], [-4.72, 2.895, 15.062], [-4.693, -2.123, 15.046], [-9.39, -2.809, 16.324], [-13.81, 1.544, 16.901], [-13.868, -1.49, 16.883], [-17.925, -0.314, 17.149], [-16.709, -2.804, 16.265], [-13.325, -4.442, 16.382], [-21.431, -2.143, 17.118], [-17.94, -5.328, 17.059], [-16.832, -7.888, 16.262], [-20.726, -4.965, 16.278], [-10.932, -0.363, 17.015], [-15.053, 1.85, 19.625], [-12.81, -0.897, 19.627], [-10.94, -3.595, 19.607], [-16.075, -1.426, 19.456], [-14.166, -4.058, 19.42], [-12.23, -6.883, 19.522], [-17.393, -4.392, 19.698], [-15.745, -7.293, 19.625], [-20.83, -4.972, 19.456], [-19.016, -7.661, 19.201], [-9.456, -0.356, 19.565], [-15.128, 3.675, 22.145], [-13.141, 0.951, 22.145], [-11.154, -1.773, 22.145], [-16.452, 0.497, 22.145], [-14.465, -2.227, 22.145], [-12.478, -4.951, 22.145], [-17.777, -2.681, 22.145], [-15.79, -5.405, 22.145], [-13.803, -8.129, 22.145], [-19.102, -5.859, 22.145], [-17.115, -8.583, 22.145], [-9.366, -2.72, 24.844], [-14.665, -0.45, 24.844], [-12.678, -3.174, 24.844], [-17.976, -0.904, 24.844], [-15.989, -3.628, 24.844], [-14.002, -6.352, 24.844], [-19.301, -4.082, 24.844], [-17.314, -6.806, 24.844], [-15.327, -9.53, 24.844], [-13.34, 2.728, 24.844], [-11.353, 0.004, 24.844]]}, "structure_relaxed_by_DFT": {"cell_angstrom": [[-7.286, 4.994, 0.0], [-7.286, -9.988, 0.0], [0.0, 0.0, 30.344]], "elements": ["V", "V", "V", "V", "V", "V", "V", "V", "V", "V", "V", "V", "C", "C", "C", "C", "C", "C", "C", "C", "C", "C", "C", "C", "V", "V", "V", "V", "V", "V", "V", "V", "V", "V", "V", "V", "V", "V", "V", "V", "V", "V", "V", "V", "V", "V", "V", "V", "C", "C", "C", "C", "C", "C", "C", "C", "C", "C", "C", "C", "V", "V", "V", "V", "V", "V", "V", "V", "V", "V", "V", "V", "V", "V", "V", "V", "V", "V", "V", "V", "V", "V", "V", "V", "C", "C", "C", "C", "C", "C", "C", "C", "C", "C", "C", "C", "V", "V", "V", "V", "V", "V", "V", "V", "V", "V", "V", "V", "In", "In", "In", "In", "In", "In", "In", "In", "In", "In", "In", "In", "In", "In", "In", "In", "In", "In", "In", "In", "In", "In", "In", "In", "In", "In", "In", "In", "In", "In", "In", "In", "In", "In", "In", "In", "In", "In", "In", "In", "In", "In", "In", "In"], "positions_angstrom": [[-10.632, -2.856, 5.5], [-3.346, 2.138, 5.5], [-3.346, -2.856, 5.5], [-14.273, -4.635, 5.5], [-6.988, 0.359, 5.5], [-6.988, -4.635, 5.5], [-4.463, -5.456, 6.363], [-11.749, -5.456, 6.363], [-4.463, -0.462, 6.363], [-8.106, -2.035, 6.362], [-8.106, -7.03, 6.362], [-8.106, 2.958, 6.362], [-6.268, -6.311, 5.989], [-6.268, 3.677, 5.989], [-6.268, -1.317, 5.989], [-9.911, -1.181, 5.989], [-9.911, -6.175, 5.989], [-2.626, -1.181, 5.989], [-7.427, -3.745, 7.144], [-7.427, -8.739, 7.144], [-7.427, 1.249, 7.144], [-11.07, -3.746, 7.144], [-3.784, 1.248, 7.144], [-3.784, -3.746, 7.144], [-9.254, -4.608, 7.074], [-1.968, 0.386, 7.074], [-9.254, 0.386, 7.074], [-12.897, -2.884, 7.074], [-5.611, 2.11, 7.074], [-5.611, -2.884, 7.074], [-10.301, -2.076, 7.968], [-10.301, -7.07, 7.968], [-3.015, -2.076, 7.968], [-6.658, -5.416, 7.967], [-13.944, -5.416, 7.967], [-6.658, -0.422, 7.967], [-7.798, -2.879, 8.883], [-7.798, -7.873, 8.883], [-7.798, 2.115, 8.883], [-11.441, -4.612, 8.883], [-4.155, 0.382, 8.883], [-4.155, -4.612, 8.883], [-8.856, -0.379, 9.702], [-8.856, -5.373, 9.702], [-1.57, -0.379, 9.702], [-5.213, -7.112, 9.702], [-5.213, 2.876, 9.702], [-5.213, -2.118, 9.702], [-7.048, -6.242, 9.756], [-7.048, 3.746, 9.756], [-7.048, -1.248, 9.756], [-10.691, -1.248, 9.756], [-10.691, -6.242, 9.756], [-3.406, -1.248, 9.756], [-8.188, -3.753, 10.647], [-8.188, -8.749, 10.653], [-8.183, 1.244, 10.644], [-11.83, -3.74, 10.647], [-4.544, 1.262, 10.659], [-4.55, -3.726, 10.653], [-13.656, -4.621, 10.702], [-6.366, 0.373, 10.701], [-6.372, -4.62, 10.7], [-10.015, -2.874, 10.689], [-10.014, -7.864, 10.706], [-2.729, -2.866, 10.705], [-11.088, -0.363, 11.515], [-11.079, -5.37, 11.538], [-3.793, -0.37, 11.541], [-7.427, -2.13, 11.534], [-7.432, -7.122, 11.541], [-7.423, 2.863, 11.541], [-12.32, -2.823, 12.374], [-5.018, 2.157, 12.418], [-5.032, -2.838, 12.41], [-8.664, -4.677, 12.377], [-1.365, 0.313, 12.392], [-8.656, 0.332, 12.371], [-6.099, -5.319, 13.278], [-13.366, -5.319, 13.274], [-6.091, -0.329, 13.285], [-9.73, -2.157, 13.226], [-9.734, -7.163, 13.272], [-2.445, -2.154, 13.26], [-11.577, -1.214, 13.267], [-11.568, -6.218, 13.329], [-4.287, -1.224, 13.323], [-7.928, -1.257, 13.297], [-7.933, -6.257, 13.32], [-7.905, 3.71, 13.321], [-12.673, -3.684, 14.162], [-5.41, 1.297, 14.227], [-5.443, -3.733, 14.248], [-9.05, -3.768, 14.118], [-9.031, -8.805, 14.142], [-9.057, 1.198, 14.123], [-10.897, -4.58, 14.233], [-3.631, 0.428, 14.216], [-3.641, -4.551, 14.145], [-7.252, -7.866, 14.256], [-7.264, 2.07, 14.254], [-7.261, -2.889, 14.21], [-8.546, -0.445, 14.985], [-8.379, -5.334, 15.016], [-1.081, -0.42, 15.028], [-11.879, -2.102, 14.976], [-4.71, 2.907, 15.054], [-4.635, -2.156, 15.034], [-9.426, -2.796, 16.279], [-13.834, 1.58, 16.87], [-13.881, -1.471, 16.815], [-17.942, -0.32, 17.086], [-16.73, -2.822, 16.211], [-13.34, -4.44, 16.308], [-21.346, -2.171, 17.074], [-17.945, -5.352, 16.999], [-16.765, -7.89, 16.243], [-20.729, -5.037, 16.221], [-11.001, -0.278, 16.956], [-15.08, 1.849, 19.544], [-12.785, -0.949, 19.576], [-10.941, -3.648, 19.539], [-15.981, -1.455, 19.342], [-14.128, -4.109, 19.374], [-12.173, -6.956, 19.461], [-17.335, -4.398, 19.596], [-15.697, -7.368, 19.546], [-20.827, -4.98, 19.392], [-19.014, -7.672, 19.268], [-9.445, -0.407, 19.469], [-15.115, 3.678, 22.064], [-13.128, 0.954, 22.064], [-11.141, -1.77, 22.064], [-16.44, 0.5, 22.064], [-14.453, -2.224, 22.064], [-12.466, -4.948, 22.064], [-17.765, -2.678, 22.064], [-15.778, -5.402, 22.064], [-13.791, -8.126, 22.064], [-19.089, -5.856, 22.064], [-17.102, -8.58, 22.064], [-9.354, -2.718, 24.763], [-14.652, -0.448, 24.763], [-12.665, -3.172, 24.763], [-17.964, -0.902, 24.763], [-15.977, -3.626, 24.763], [-13.99, -6.35, 24.763], [-19.289, -4.08, 24.763], [-17.302, -6.804, 24.763], [-15.315, -9.528, 24.763], [-13.328, 2.73, 24.763], [-11.341, 0.006, 24.763]]}, "work_of_adhesion_is_capped": "The calculated work to part is larger than the metal's own work of cohesion, so the work of adhesion is the latter. The work to part is the interface's, and a margin of under about 0.1 J/m² doesn't settle which would break first.", "notes_on_the_results": {"warnings": ["The first layer's atoms have moved sideways against one another by 1.2 Å in rms, so that layer has turned or rearranged under the rest of the film, and the results are for that structure. In PET-MAD this placing takes 2.15 J/m² to part, against a median of 2.12 for all 16."]}, "run_times": ["search of a film's placings with PET-MAD (152 atoms): 200 s on 16 vCPUs (AMD EPYC).", "r²SCAN+rVV10 relaxation of a slab, 5 runs (44 to 152 atoms): 58 to 544 s each on 16 vCPUs (AMD EPYC, Intel Xeon)."]}